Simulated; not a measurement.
{"fragment": "SiBr2", "formula": "SiBr2", "face": "Mo(110)", "about": "Part of a network of reactions for the thermal atomic layer deposition of Mo on itself. The slab was cut from the crystal at rev-vdW-DF2's lattice (a = 3.149 Å), and is 6.7 Å thick, with its lowest 50% of atoms held. In rev-vdW-DF2's tests of this slab with Cl, CO and an adatom, a finer k-mesh than the energies' moved an energy of adsorption by up to 0.03 eV (1.5%), a wider cell (where the site was the same) by 0.02 eV (0.8%), and more held layers by 0.02 eV (0.9%), where the percentages are of those energies' mean size. ", "method": "Plane-wave PAW DFT. rev-vdW-DF2 made the structures and vibrations, from starts that learned potentials proposed, and r²SCAN+rVV10, optB88-vdW and RPBE are single points on those structures. optB88-vdW is close kin to rev-vdW-DF2, so their agreement shows little, and RPBE has no dispersion, so it binds large fragments too weakly. A star marks what is adsorbed. Each fragment is alone in its cell on a clean face, where a film that grows is crowded and rough. Energies are electronic, with no zero-point energy unless they say so. The slab is Mo64, with its lowest 32 atoms held, in a cell of 1.12 nm² by 22.5 Å, with a dipole correction. Its k-mesh is 2×2 shifted for structures and 3×3 for energies, which are extrapolated from a Gaussian smearing of 0.2 eV. Each energy had a search for lower electronic states. rev-vdW-DF2's also tested for a magnet, and the other methods have spin only where it found one. Free molecules and solids were relaxed in rev-vdW-DF2 too, in cells and meshes of their own, and each method has one cutoff for them and the slab. Atoms count as bonded within 1.22 times the sum of their covalent radii plus 0.1 Å, and hollows of different stacking aren't told apart. Wavenumbers are with the slab held still, so by the reduced mass the stretch of a bond to one of its atoms is too low, by up to about half where that atom is much the lighter.", "search": "The learned potential PET-MAD relaxed 112 starts, which were made by docking it at random sites. Another learned potential relaxed 144 more starts. DFT relaxed 4 of the proposed structures.", "known_errors": ["Against 9 binding energies of H, O and small molecules on Ru, Rh and Ir, derived from measurements, the mean absolute error was 0.33 eV (29% of the mean size) in rev-vdW-DF2, 0.49 (43%) in r²SCAN+rVV10, 0.33 (29%) in optB88-vdW and 0.29 (25%) in RPBE. In rev-vdW-DF2, all of them were too strong. RPBE's error is mostly that of NH₃ and two alkanes, which it binds too weakly or not at all. In rev-vdW-DF2, 7 differences between them of over 0.2 eV (0.61 on average) were 25% off, and 100% had the right sign. So rev-vdW-DF2 missed our pass mark (0.2 eV and 25%, with differences under 50% off and 85% right in sign). Trends between faces are barely tested. No measured case had a halogen, a precursor or a large ligand, or was on Mo or a compound.", "A random 75 early fragments were searched again, about three times as hard and from another seed. In rev-vdW-DF2 that found a state over 0.1 eV lower (3% of a mean formation energy) in 6 of them, by at most 0.8 eV. The larger ones among them had had about 50 to 65 starts on PET-MAD, where later ones have 112."], "first_starts_that_became_something_else_on_PET-MAD": {"2 Br* + Si*": 85, "SiBr* + Br*": 27}, "adsorption_energy_eV": {"reaction": "SiBr2(g) → SiBr2*", "rev-vdW-DF2": -3.29, "r²SCAN+rVV10": -3.74, "optB88-vdW": -3.22, "RPBE": -2.4, "range": "1.34 eV, 42% of their mean size (0.52 eV without RPBE)", "signs": "agree"}, "formation_energy_eV": {"reaction": "2 HBr(g) + SiH4(g) → SiBr2* + 3 H2(g)", "rev-vdW-DF2": -3.51, "r²SCAN+rVV10": -3.68, "optB88-vdW": -3.49, "RPBE": -2.53, "range": "1.15 eV, 35% of their mean size (0.19 eV without RPBE)", "signs": "agree"}, "desorption": {"about": "Whole, by detailed balance with an ideal gas, assuming that every collision sticks with no barrier, on 15 sites a nm². It may react sooner. The adsorbate's atoms vibrate harmonically on a rigid slab, with imaginary modes and those under 50 cm⁻¹ raised to that, which understates the entropy of what is loosely bound.", "°C": [200, 300, 400], "rev-vdW-DF2_zero_point_change_on_adsorbing_eV": 0.02, "free_energy_of_adsorption_at_10_Pa_eV": {"rev-vdW-DF2": [-1.99, -1.74, -1.49], "r²SCAN+rVV10": [-2.44, -2.19, -1.93], "optB88-vdW": [-1.92, -1.66, -1.41], "RPBE": [-1.1, -0.84, -0.59]}, "log10_rate_constant_per_s": {"rev-vdW-DF2": [-17.5, -11.6, -7.4], "r²SCAN+rVV10": [-22.2, -15.5, -10.8], "optB88-vdW": [-16.7, -10.9, -6.9], "RPBE": [-7.9, -3.7, -0.7], "range": [14.3, 11.8, 10.1], "range_without_RPBE": [5.5, 4.6, 3.9]}}, "in_rev-vdW-DF2": {"bonded": "Br to 1 Mo (×2); Si to 4 Mo", "bonds_to_the_slab_Å": {"Br1–Mo(s)": [2.9], "Si2–Mo(s)": [2.45, 2.45, 2.79, 2.79], "Br3–Mo(s)": [2.9]}, "own_bonds_Å": {"Br1–Si2": 2.41, "Si2–Br3": 2.41}, "bader_charge_e": -0.59, "bader_charges_e": {"Br1": -0.55, "Si2": 0.5, "Br3": -0.55}, "work_function_eV": {"clean": 4.84, "with_it": 4.97}, "d_band_centre_of_the_bonded_atoms_when_clean_eV": -0.21, "largest_move_of_a_slab_atom_Å": 0.13, "wavenumbers_cm-1": "28 28 38 39 81 134 219 285 359", "structure_Å": "Br1 0.00 0.00 3.02; Si2 -1.68 1.19 1.76; Br3 -3.35 2.37 3.02; Mo(s) 0.17 -0.12 0.13; Mo(s) -0.72 2.54 -0.05; Mo(s) -3.52 2.49 0.13; Mo(s) -2.63 -0.17 -0.05"}, "doubts": ["Some of these results are doubtful; see the notes after them."], "notes_on_the_results": {"doubts": ["In DFT 3 of its 4 starts didn't stay whole, and the lowest of those became 2 Br* + Si*, so this minimum may be a high and short-lived one, whose energy is no guide to how strongly the face binds it."]}, "run_times": ["a search for a fragment's poses with the learned potential PET-MAD (67 atoms): 152 s on 16 vCPUs (AMD EPYC).", "relaxations with a learned potential, and not DFT (67 atoms): 21 s on one shared H100.", "rev-vdW-DF2 relaxation of a slab, 5 runs (64 to 67 atoms): 29 to 110 s each on 16 vCPUs (AMD EPYC).", "rev-vdW-DF2 single point on a slab, with a search for lower electronic states, 3 runs (64 to 67 atoms): 19 to 482 s each on 16 vCPUs (AMD EPYC).", "r²SCAN+rVV10 single point on a slab, with a search for lower electronic states, 2 runs (64 to 67 atoms): 101 to 123 s each on 16 vCPUs (AMD EPYC).", "optB88-vdW single point on a slab, with a search for lower electronic states, 2 runs (64 to 67 atoms): 37 to 47 s each on 16 vCPUs (AMD EPYC).", "RPBE single point on a slab, with a search for lower electronic states, 2 runs (64 to 67 atoms): 32 to 35 s each on 16 vCPUs (AMD EPYC).", "rev-vdW-DF2 force constants of an adsorbate by finite differences in the DFT code (67 atoms): 281 s on 16 vCPUs (AMD EPYC)."]}